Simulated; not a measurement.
{"formula": "Ba3SrCa2S6", "space_group": "C2/m", "property": "orbital make-up of the electronic states", "method": {"name": "r²SCAN+rVV10, with Löwdin's projections of the states", "program": "our DFT code", "known_error": "In our tests on 61 crystals, our DFT code and VASP agreed within 0.05 eV on a centre and 1 point on a share nine times in ten, but another choice of orbitals often changes a share by 10 to 60% of itself, and typically moves a centre by 0.1 eV, or by 0.3 for an early metal's d and 0.7 for a metal's p."}, "notes": ["Our DFT code projects the states on free atoms' orbitals, made orthogonal by Löwdin's method, and our own script averages over energy, so counts and shares are approximate.", "A shell's centre is the mean energy of the middle 80% of its filled states, over all its element's atoms, and its marks are the means around their 10% and 90% points. Its count includes its share of the bonds, so a formally empty shell has one too.", "Energies are from the valence-band top, and states are counted down to −17 eV. A shell may have gaps between its marks, so its centre is a mean and needn't be a level. Weight in a distant band can pull a mark far out, and the centre too.", "The shares of the highest filled and the lowest empty state are means over any states that are degenerate with them. Those within 0.3 eV can differ, since a flatter band nearby can outweigh that state.", "The rest of the states lies in shells that aren't named, such as most elements' outer s, or in no orbital, as between the atoms. Most metals' empty p shells aren't projected on, so their neighbours' counts and shares take in part of that weight.", "The empty d shells of Ba, Sr and Ca are projected on for the shares, and not for the counts.", "The d shells of Ba, Sr and Ca are wide enough to take in part of the neighbours' states, so their weight in the filled states can be too high.", "These states are calculated without spin–orbit coupling, which would split Ba 5p.", "The remaining notes are on the crystal's structure and ground state.", "The gap in r²SCAN+rVV10 is typically 20 to 30% too narrow, by our tests."], "structure": {"cell": {"a": 7.446, "b": 12.893, "c": 7.492, "beta": 109.36}, "sites": [["Ba", "2a", 0, 0, 0], ["Ba", "4g", 0, 0.3343, 0], ["Sr", "2d", 0, 0.5, 0.5], ["Ca", "4h", 0, 0.167, 0.5], ["S", "4i", 0.2341, 0, 0.726], ["S", "8j", 0.2463, 0.3293, 0.727]], "relaxed_in": "r²SCAN+rVV10", "starting_structure": "a calculated one from the Alexandria database"}, "values": {"filled_shells": {"Ba 5p": {"electrons_per_atom": 6.0, "centre_eV": -11.63, "lower_mark_eV": -12.4, "upper_mark_eV": -10.2}, "S 3p": {"electrons_per_atom": 5.5, "centre_eV": -1.04, "lower_mark_eV": -1.9, "upper_mark_eV": -0.4}}, "shares_within_0.3_eV_of_the_valence_band_top_percent": {"S 3p": 92, "Ba 5d": 3, "Ca 3d": 1, "Sr 4d": 1, "the rest": 3}, "shares_within_0.3_eV_of_the_conduction_band_bottom_percent": {"Ba 5d": 62, "Ca 3d": 19, "Sr 4d": 13, "S 3p": 3, "the rest": 3}, "shares_of_the_highest_filled_state_percent": {"S 3p": 97, "the rest": 3}, "shares_of_the_lowest_empty_state_percent": {"Ba 5d": 63, "Ca 3d": 19, "Sr 4d": 14, "S 3p": 1, "the rest": 3}}, "ground_state": {"method": "r²SCAN+rVV10", "program": "our DFT code", "energy_above_hull_meV_per_atom": 43, "magnetic_order": "none"}, "notes_on_the_results": {"notes": ["The highest energy at which Ba 5p holds most of the states is −11.39 eV, and the next band begins 0.25 eV above that."]}, "run_times": {"this_property": ["Our DFT code, r²SCAN+rVV10 single point with density of states, 2 runs (12 atoms, 4×4×4 k-mesh, 648-point k-mesh for the density of states): 31 to 43 s each on 16 vCPUs (AMD EPYC).", "Of these, the runs added for the analysis of the shells (methods run: r²SCAN+rVV10) used 11 vCPU-minutes.", "Of these, the runs added for the analysis of the band edges (methods run: r²SCAN+rVV10) used 8.3 vCPU-minutes.", "A calculation may also rest on runs that weren't added for it."]}}